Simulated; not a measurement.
{"formula": "VNi7Sb2As2", "space_group": "I4/mmm", "property": "electric field gradients and quadrupole couplings", "method": {"name": "r²SCAN", "program": "our DFT code", "known_error": "In our tests on 74 crystals, none a known magnet or with a U, 83 quadrupole couplings lay typically 10% from the measured ones, but small ones can be far off, and in four salts with nearly degenerate d orbitals Fe's Mössbauer splittings were mostly 1.6 to 3 times too large."}, "notes": ["The gradients are for atoms at rest. Vzz is the tensor's principal value of largest size. A coupling is the size of eQVzz/h, for the isotope's tabulated quadrupole moment Q (Stone, IAEA, INDC(NDS)-0833, 2021). A site's number counts its element's sites in the structure's order.", "Spin–orbit coupling is left out, which can move the gradients at and beside Sb. In our tests it moved some heavy elements' by next to nothing, and Bi's in Bi₂Se₃ by over half.", "The gradients are those of the magnetic state, whose order, uneven filling of the orbitals or slight distortion can give a site a gradient or an asymmetry that the structure's symmetry forbids. Where it makes a site's atoms differ, the largest is given. An NQR line leaves out the hyperfine field of that order, which would split it.", "The remaining notes are on the crystal's structure and ground state.", "r²SCAN can give a metal moments that are too large, or that the real one lacks, and can choose the wrong order."], "caution": "Some of these results are doubtful; see the notes after them.", "structure": {"cell": {"a": 3.586, "c": 28.17}, "sites": [["V", "2a", 0, 0, 0], ["Ni", "2b", 0, 0, 0.5], ["Ni", "4e", 0, 0, 0.3044], ["Ni", "8g", 0, 0.5, 0.0611], ["Sb", "4e", 0, 0, 0.2122], ["As", "4e", 0, 0, 0.3861]], "relaxed_in": "r²SCAN", "starting_structure": "a calculated one from the Alexandria database"}, "values": {"sites": {"V": {"Vzz_1e21_V_per_m2": 2.98, "asymmetry": 0.0, "isotope": "51V", "quadrupole_coupling_size_MHz": 3.75, "highest_NQR_line_MHz": 0.803}, "Ni1": {"Vzz_1e21_V_per_m2": -2.07, "asymmetry": 0.0, "isotope": "61Ni", "quadrupole_coupling_size_MHz": 8.1, "highest_NQR_line_MHz": 4.05}, "Ni2": {"Vzz_1e21_V_per_m2": -3.44, "asymmetry": 0.0, "isotope": "61Ni", "quadrupole_coupling_size_MHz": 13.5, "highest_NQR_line_MHz": 6.74}, "Ni3": {"Vzz_1e21_V_per_m2": -0.24, "asymmetry": 0.79, "isotope": "61Ni", "quadrupole_coupling_size_MHz": 0.933, "highest_NQR_line_MHz": 0.513}, "Sb": {"Vzz_1e21_V_per_m2": 4.68, "asymmetry": 0.0, "isotope": "121Sb", "quadrupole_coupling_size_MHz": 61.4, "highest_NQR_line_MHz": 18.4}, "As": {"Vzz_1e21_V_per_m2": -7.46, "asymmetry": 0.0, "Vzz_axis": "along c (towards a neighbouring Ni)", "isotope": "75As", "quadrupole_coupling_size_MHz": 56.1, "highest_NQR_line_MHz": 28.0}}}, "ground_state": {"method": "r²SCAN", "program": "our DFT code", "energy_above_hull_meV_per_atom": 90, "magnetic_order": "ferromagnetic", "kind_of_order_is_decided_in_this_method": false}, "notes_on_the_results": {"notes": ["By Löwdin's projections, As's p orbital along the axis of Vzz holds 1.29 electrons, and the two across it 1.21 each on average. These counts move charge from anions to cations, so they compare only between sites with like neighbours, and to about 0.03 electron. In our tests an imbalance of under 0.2 electron followed the gradient poorly.", "The gradient at Ni1, Ni2 and Ni3 is less sure than the known error says. In our repeats of gradients over 0.3 × 10²¹ V/m² that passed our other checks, our DFT code's and VASP's sizes differed by over a quarter at 17 of 48 sites of Ni and 12 of 44 of Ir, against 4% of all others.", "At V, Ni1, Ni2, Ni3 and Sb, a coarser mesh of k-points may change the gradient by up to a quarter, or by 0.04 × 10²¹ V/m² where it is small.", "The remaining notes are on the crystal's structure and ground state.", "The magnetic order is undecided, since the lowest states are too close to rank with confidence."]}, "run_times": {"this_property": ["Our DFT code, r²SCAN single point with electric field gradients, 2 runs (12 atoms, spin-polarised): 44 s (1,323 k-points) and 94 s (484 k-points) on 16 vCPUs.", "Our DFT code, r²SCAN single point (12 atoms, 484 k-points, spin-polarised): 91 s on 16 vCPUs (Intel Xeon).", "Together these used 61 vCPU-minutes."]}}